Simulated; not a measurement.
{"formula": "Ta4GaC2S", "space_group": "P-6m2", "property": "electric field gradients and quadrupole couplings", "method": {"name": "r²SCAN", "program": "dft", "known_error": "In our tests on 74 crystals, 83 quadrupole couplings of various elements lay typically 10% from the measured ones, and within 25% four times in five, though small ones can be far off."}, "notes": ["The gradients are for atoms at rest. Vzz is the tensor's principal value of largest size. A coupling is the size of eQVzz/h, for the isotope's tabulated quadrupole moment Q (Stone, IAEA, INDC(NDS)-0833, 2021). A site's number counts its element's sites in the structure's order.", "Spin–orbit coupling is left out, which can move the gradients at and beside Ta. In our tests it moved some heavy elements' by next to nothing, and Bi's in Bi₂Se₃ by over half."], "caution": "Some of these results are doubtful; see the notes after them.", "structure": {"cell": {"a": 3.211, "c": 12.442}, "sites": [["Ta", "2g", 0, 0, 0.3552], ["Ta", "2h", "1/3", "2/3", 0.1698], ["Ga", "1a", 0, 0, 0], ["C", "2i", "2/3", "1/3", 0.2615], ["S", "1d", "1/3", "2/3", 0.5]], "relaxed_in": "r²SCAN", "starting_structure": "a calculated one from the Open Quantum Materials Database"}, "values": {"sites": {"Ta1": {"Vzz_1e21_V_per_m2": 4.56, "asymmetry": 0.0, "isotope": "181Ta", "quadrupole_coupling_size_MHz": 349, "highest_NQR_line_MHz": 74.8}, "Ta2": {"Vzz_1e21_V_per_m2": 4.3, "asymmetry": 0.0, "isotope": "181Ta", "quadrupole_coupling_size_MHz": 329, "highest_NQR_line_MHz": 70.6}, "Ga": {"Vzz_1e21_V_per_m2": -13.5, "asymmetry": 0.0, "Vzz_axis": "along c", "isotope": "69Ga", "quadrupole_coupling_size_MHz": 55.8, "highest_NQR_line_MHz": 27.9}, "C": {"Vzz_1e21_V_per_m2": 0.29, "asymmetry": 0.0}, "S": {"Vzz_1e21_V_per_m2": 5.18, "asymmetry": 0.0, "isotope": "33S", "quadrupole_coupling_size_MHz": 8.69, "highest_NQR_line_MHz": 4.34}}}, "ground_state": {"method": "r²SCAN", "program": "dft", "energy_above_hull_meV_per_atom": 77, "magnetic_order": "none"}, "notes_on_the_results": {"notes": ["By Löwdin's projections, Ga's p orbital along the axis of Vzz holds 1.02 electrons, and the two across it 0.67 each on average. These counts move charge from anions to cations, so they compare only between sites with like neighbours, and to about 0.03 electron. In our tests such counts followed large changes of a gradient, but not always those of about 10%.", "At Ta1, Ta2, C and S, a coarser mesh of k-points may change the gradient by up to a quarter, or by 0.04 × 10²¹ V/m² where it is small."]}, "run_times": {"this_property": ["r²SCAN single point with electric field gradients (8 atoms, 4,375 k-points): 14 s on 16 vCPUs (AMD EPYC).", "r²SCAN single point with electric field gradients (8 atoms, 2,000 k-points): 21 s on 4 vCPUs (AMD EPYC).", "r²SCAN single point (8 atoms, 900 k-points): 21 s on 4 vCPUs (AMD EPYC).", "Together these used 6.5 vCPU-minutes."]}}